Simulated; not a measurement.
{"formula": "LiU2O6", "space_group": "Pnn2", "property": "orbital make-up of the electronic states", "method": {"name": "r²SCAN+U (U = 1 eV on uranium), with Löwdin's projections of the states", "program": "dft", "known_error": "We haven't tested it with a U on an f shell, and without a U another choice of orbitals often changes a share by 10 to 60% of itself, and typically moves a centre by 0.1 eV, or by 0.3 for an early metal's d and 0.7 for a metal's p."}, "notes": ["The DFT code projects the states on free atoms' orbitals, made orthogonal by Löwdin's method, and our own script averages over energy, so counts and shares are approximate.", "A shell's centre is the mean energy of the middle 80% of its filled states, over all its element's atoms, and its marks are the means around their 10% and 90% points. Its count includes its share of the bonds, so a formally empty shell has one too.", "What a shell has below the lowest energy that is counted, as in the 2s bands of N, O and F, is left out, so its count can be short.", "Energies are from the valence-band top, and states are counted down to −12 eV. A shell may have gaps between its marks, so its centre is a mean and needn't be a level. Weight in a distant band can pull a mark far out, and the centre too.", "The U lowers the filled states of the shell that it acts on and raises the empty ones, so these figures depend on its size.", "In reality the 5f states of U are much changed by spin–orbit coupling and by correlation, which are left out, so their figures are only a rough guide.", "The shares of the highest filled and the lowest empty state are means over any states that are degenerate with them. Those within 0.3 eV can differ, since a flatter band nearby can outweigh that state.", "The rest of the states lies in shells that aren't named, such as most elements' outer s, or in no orbital, as between the atoms. Most metals' empty p shells aren't projected on, so their neighbours' counts and shares take in part of that weight.", "The d shell of U is wide enough to take in part of the neighbours' states, so its weight in the filled states can be too high.", "The remaining notes are on the crystal's structure and ground state.", "The ground state's moments on uranium are the spins alone, without the orbital moments that spin–orbit coupling brings. The real moments on uranium, and their order, may be quite different, or they may vanish.", "In our tests on UO₂, CeO₂ and CeF₃, the gap in r²SCAN+U was about 1 to 3 eV too narrow (against the measured gaps in Chen and Kaltsoyannis, J. Phys. Chem. C 126, 11426, 2022; Lukens et al., Chemical Science, 2023; and Itoh et al., Journal of Luminescence, 2009).", "With spin–orbit coupling a gap in r²SCAN+U is usually too narrow, so it needn't be nearer the real one than the gap without.", "r²SCAN+U can choose the wrong magnetic order, or give one to a crystal that really has none.", "With a U, an order of the f orbitals can distort a crystal far more than it really does."], "caution": "The crystal's structure or ground state is in some doubt; see the notes after the results.", "values": {"filled_shells": {"U 6d": {"electrons_per_atom": 1.6, "centre_eV": -3.98, "lower_mark_eV": -4.9, "upper_mark_eV": -2.4}, "U 5f": {"electrons_per_atom": 2.4, "centre_eV": -2.19, "lower_mark_eV": -3.8, "upper_mark_eV": 0.0}, "O 2p": {"electrons_per_atom": 4.6, "centre_eV": -2.9, "lower_mark_eV": -4.6, "upper_mark_eV": -1.4}}, "shares_within_0.3_eV_of_the_valence_band_top_percent": {"U 5f": 96, "O 2p": 3, "the rest": 1}, "shares_within_0.3_eV_of_the_conduction_band_bottom_percent": {"U 5f": 98, "O 2p": 1}, "shares_of_the_highest_filled_state_percent": {"U 5f": 94, "O 2p": 5, "the rest": 1}, "shares_of_the_lowest_empty_state_percent": {"U 5f": 98, "O 2p": 1}, "other_spins_edge_below_the_valence_band_top_eV": 0.72, "other_spins_edge_above_the_conduction_band_bottom_eV": 0.02, "top_and_bottom_have_opposite_spins": true}, "structure": {"cell": {"a": 5.111, "b": 5.41, "c": 9.305}, "sites": [["Li", "2a", 0, 0, 0], ["U", "2b", 0, 0.5, 0.1805], ["U", "2b", 0, 0.5, 0.8129], ["O", "4c", 0.1803, 0.3396, 0.0016], ["O", "4c", 0.2285, 0.8162, 0.1713], ["O", "4c", 0.2394, 0.827, 0.8222]], "relaxed_in": "r²SCAN+U (U = 1 eV on uranium)", "starting_structure": "a calculated one from the Alexandria database"}, "ground_state": {"method": "r²SCAN+U", "program": "dft", "energy_above_hull_meV_per_atom": 69, "magnetic_order": "ferromagnetic", "kind_of_order_is_decided_in_this_method": false}, "notes_on_the_results": {"notes": ["The remaining notes are on the crystal's structure and ground state.", "The crystal's relaxation began in space group Pnnm with 18 atoms in the primitive cell, and didn't keep that symmetry.", "The magnetic order is undecided, since the lowest states are too close to rank with confidence.", "The electrons with a U may settle in several states, and this is the lowest that a search found in this cell."]}, "run_times": {"this_property": ["r²SCAN+U single point with density of states (18 atoms, 75 k-points, 660-point k-mesh for the density of states, spin-polarised): 2.8 min on 16 vCPUs (Intel Xeon)."]}}